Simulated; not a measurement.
{"formula": "Hf4N", "space_group": "Pm-3m", "property": "surface energy and work function", "of": {"face": "(1 1 0)", "terminations": ["Hf2N, with 2 Hf at 1.59 Å beneath it as cut", "2 Hf, with Hf2N at 1.59 Å beneath it as cut"]}, "method": {"name": "r²SCAN on a slab", "program": "dft", "known_error": "In our r²SCAN tests, work functions were 0.2 eV too low on average and up to 0.7 (37 faces of 16 crystals), and five elements' mean surface energies within 21% of measurement; compounds' are untested."}, "notes": ["The surface stress is rough: in our test on one face of a metal, it went from 0.8 to 1.9 N/m with the mesh and the thickness.", "The cut breaks 42.0 Hf–Hf (3.18 Å) and 7.0 Hf–N (2.25 Å) bonds per nm², for the two new faces together.", "The slab's two sides differ, so its energy and stress are their means, and any pair of numbers is in the order of the terminations.", "The slab is bare and stoichiometric. A learned potential (PET-OMat) chose its cut and starting positions, from which r²SCAN relaxed it, with its middle held. A reconstruction may have been missed, and no other thickness was tried.", "The values leave out spin–orbit coupling."], "values": {"mean_surface_energy_J_per_m2": 2.42, "work_function_eV": [3.09, 3.38], "mean_tensile_surface_stress_averaged_over_directions_N_per_m": 1.6, "outer_atoms_move_out_from_slab_middle_A": [{"Hf": -0.03, "N": -0.23}, {"Hf": -0.14}]}, "structure": {"cell": {"a": 4.494}, "sites": [["Hf", "1a", 0, 0, 0], ["Hf", "3c", 0, 0.5, 0.5], ["N", "1b", 0.5, 0.5, 0.5]], "relaxed_in": "r²SCAN", "starting_structure": "a calculated one from the Alexandria database", "slab": {"atoms": 25, "thickness_A": 15.9, "surface_cell": {"a": 4.49, "b": 6.36, "gamma": 90.0}}}, "ground_state": {"method": "r²SCAN", "program": "dft", "energy_above_hull_meV_per_atom": 82, "magnetic_order": "none"}, "notes_on_the_results": {"notes": ["Another cut of this face gives 2.33 J/m².", "Another cut of this face gives 2.34 J/m²."]}, "run_times": {"this_property": ["The learned potential PET-OMat, first guess at the structure, which DFT may not use (5 atoms): 11 s on 4 vCPUs (AMD EPYC).", "The learned potential PET-OMat, screening and relaxations of candidate slabs, 3 runs (at most 112 atoms): from 30 s (1 face) to 2.3 min (7 faces) on 16 vCPUs, summing to 3.6 min.", "r²SCAN relaxation in a fixed cell (15 atoms, 81 k-points, cell with vacuum, 5 steps): 3.1 min on 4 vCPUs (AMD EPYC 7R43).", "r²SCAN relaxation in a fixed cell (60 atoms, 24 k-points, cell with vacuum, 8 steps): 9 s on one H100 GPU.", "r²SCAN single point, 3 runs: from 12 s (5 atoms, 2,535 k-points) to 2.4 min (10 atoms, 1,125 k-points) on 4 vCPUs, summing to 3.4 min.", "r²SCAN single point (60 atoms, 45 k-points, cell with vacuum): 1.9 min on 16 vCPUs (AMD EPYC).", "r²SCAN relaxation in a fixed cell, 4 runs (cell with vacuum): from 53 s (30 atoms, 36 k-points, 9 steps) to 4.7 min (50 atoms, 30 k-points, 6 steps) on 16 vCPUs, summing to 8.9 min.", "r²SCAN single point, 4 runs: from 44 s (10 atoms, 1,323 k-points) to 4.3 min (50 atoms, 63 k-points, cell with vacuum) on 16 vCPUs (Intel Xeon), summing to 9.6 min.", "r²SCAN single point, 3 runs: from 40 s (5 atoms, 2,025 k-points) to 94 s (30 atoms, 81 k-points, cell with vacuum) on 4 vCPUs, summing to 3.7 min.", "Together these used 7.1 vCPU-hours and 9 s of an H100.", "These runs were for 6 cuts of its faces together."]}}